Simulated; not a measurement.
{"formula": "TiNi", "space_group": "Pm-3m", "property": "the elastic constants, and the bulk, shear and Young's moduli", "method": {"name": "small strains, starting from the crystal as relaxed in rev-vdW-DF2", "program": "VASP 6.6.1", "run_in": "rev-vdW-DF2", "as_run": ["VASP strained the relaxed crystal, in rev-vdW-DF2."], "in_general": "The cell is strained slightly along each independent direction, its atoms are relaxed, and the elastic constants are read from the stresses, in the ground state's own method and magnetic order. The moduli are Hill's means for a dense polycrystal at 0 K. They say how a perfect crystal gives at first, and nothing of when it yields or breaks. Our DFT code, VASP or ABINIT gives the forces and stresses, and our own scripts fit the constants to them. Outside our DFT code they also relax the atoms, and they correct VASP's stress for its cutoff."}, "notes": ["VASP strained the relaxed crystal, in rev-vdW-DF2."], "caution": "Some of these results are doubtful; see the notes after them.", "values": {"bulk_modulus_in_GPa": 169, "shear_modulus_in_GPa": 27, "Young's_modulus_in_GPa": 76}, "structure": {"cell": {"a": 2.988}, "sites": [["Ti", "1a", 0, 0, 0], ["Ni", "1b", 0.5, 0.5, 0.5]], "relaxed_in": "rev-vdW-DF2", "starting_structure": "a calculated one from the Materials Project"}, "notes_on_the_results": {"notes": ["Elastic constants in GPa (atoms relaxed under strains of about 2%): C₁₁ = 183, C₁₂ = 161, C₄₄ = 47.4.", "A polycrystal, by Hill's mean: bulk modulus 169 GPa, shear modulus 26.7 GPa, Young's modulus 76.0 GPa, Poisson's ratio 0.42. The crystal is so anisotropic that the mean is only a rough guide, since Reuss's and Voigt's bounds put the shear modulus between 20.5 and 32.9 GPa."]}, "run_times": {"this_calculation": ["The learned potential PET-OMat, finite-difference Hessian to precondition DFT's relaxation, 2 runs (2 atoms): 1 s each on 4 vCPUs (AMD EPYC).", "VASP, rev-vdW-DF2 relaxation in a fixed cell for the elastic constants, 2 runs (2 atoms, 27×27×27 k-mesh, 1 step): 3.5 to 4.7 min each on 16 vCPUs (AMD EPYC).", "Together these used 2.2 vCPU-hours."]}}